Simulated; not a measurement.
{"formula": "Bi3ScO6", "space_group": "R-3", "property": "point defect", "of": {"defect": "interstitial Bi"}, "method": {"name": "HSE06 supercell at one k-point, with the atoms held where r²SCAN left them after a search in PBEsol, and corrected for its size", "program": "VASP 6.6.1, with our DFT code for the band gap and the permittivities, and pydefect 0.10.1 for the correction"}, "notes": ["Charges from +3 to −1 were calculated, in a supercell of 60 atoms whose images lie 10.2 Å apart. There, at one mean-value k-point, away from Γ, VASP relaxed 19 defect structures with PBEsol, and then, with r²SCAN, the best at each charge that the defect held. A relaxation stops, often at its first step in the second functional, once it is predicted to gain under 4 meV more in the first or 8 meV in the second, and that gain is counted. One that runs out of steps may have up to 50 meV left. The size correction (after Kumagai and Oba) uses a static permittivity of 19 to 36 by axis.", "Only its likeliest places were calculated, so a lower one may have been missed. Only the nearest neighbours are listed, so longer bonds may be left out.", "In such a compound of Bi, HSE06's gap may be too wide as well as too narrow, and the levels' depths err with it.", "The remaining notes are on the crystal's structure and ground state.", "With spin–orbit coupling a gap in r²SCAN is usually too narrow, so it needn't be nearer the real one than the gap without."], "caution": "Some of these results are doubtful; see the notes after them.", "values": {"host_band_gap_eV": 3.46, "stable_charges": [3, 1, -1], "further_charges_may_be_stable": true, "transition_levels": [{"charges": "+3/+1", "above_valence_band_eV": 1.7, "below_conduction_band_eV": 1.76}, {"charges": "+1/-1", "above_valence_band_eV": 2.34, "below_conduction_band_eV": 1.12}]}, "structure": {"cell": {"a": 10.219, "c": 10.647}, "sites": [["Bi", "18f", 0.0488, 0.2577, 0.2023], ["Sc", "3a", 0, 0, 0], ["Sc", "3b", 0, 0, 0.5], ["O", "18f", 0.0213, 0.1723, 0.8767], ["O", "18f", 0.0533, 0.1965, 0.3928]], "relaxed_in": "r²SCAN", "starting_structure": "a calculated one from the Alexandria database"}, "ground_state": {"method": "r²SCAN", "program": "our DFT code", "energy_above_hull_meV_per_atom": 59, "magnetic_order": "none"}, "notes_on_the_results": {"notes": ["VASP then ran HSE06 on five of the defect's structures and on the perfect cell, with the atoms held. Those are the states that were stable in r²SCAN or might become so, and the hybrid hasn't tested any other charge. The valence-band top is the perfect cell's highest level, moved by r²SCAN's step from its k-point to the true top, and the gap of 3.5 eV is HSE06's by our DFT code. These values leave out spin–orbit coupling, which narrows the ground state's gap by 0.24 eV.", "As the Fermi level rises through the gap, the defect's charge goes from +3 to +1, then −1. (+3/+1) lies 1.70 eV above the valence-band top and 1.76 eV below the conduction-band bottom. It takes more than one electron at once (negative U), and there the charge +2 lies 0.63 eV higher. (+1/−1) lies 2.34 eV above the valence-band top and 1.12 eV below the conduction-band bottom. It takes more than one electron at once (negative U), and there the charge 0 lies 0.49 eV higher.", "Counting from the valence-band top, the study from r²SCAN's energies, in the same gap, has (+3/+1) at 1.72 eV; (+1/−1) at 2.28 eV.", "At a charge of +3, it has 4 O at 2.13 to 2.58 Å. At a charge of +1, it has 3 O at 2.20 to 2.29 Å, and one Bi atom has moved 1.5 Å away from it. At a charge of −1, it has 2 O at 2.22 to 2.46 Å, and 2 Bi atoms have moved 0.8 to 1.0 Å away from it.", "At a charge of −1 at least one starting structure didn't settle, or rearranged the whole cell, and is left out. The search stops at a charge of +3, though the defect has more electrons to lose. So a level may be missing where the Fermi level is low.", "The remaining notes are on the crystal's structure and ground state.", "Without spin–orbit coupling, a wide gap in r²SCAN of an oxide of Bi is typically within about 10% of the measured edge of absorption."], "on_the_method": {"known_error": "This sort of defect wasn't checked systematically, but donors' levels deeper than 0.1 eV were 0.3 eV from measured ones on average, and anion vacancies' 0.5 eV."}}, "run_times": {"this_property": ["Our DFT code, r²SCAN single point (20 atoms, 54 k-points): 15 s on 4 vCPUs (Intel Xeon 6975P-C).", "Our DFT code, HSE06 single point with band energies (20 atoms, 54 k-points, bands at 1 k-point): 1.8 min on 16 vCPUs (AMD EPYC).", "Our DFT code, r²SCAN single point with band energies (20 atoms, 81 k-points, bands at 4 k-points): 17 s on 4 vCPUs (AMD EPYC).", "Our DFT code, r²SCAN DFPT Γ-point phonons, permittivity and Born charges with their ground state (20 atoms, 54 k-points, further k-points of its own for the field's response): 67 s on 16 vCPUs (AMD EPYC).", "pydefect, finite-size charge corrections, 25 runs: 2 to 3 s each on 4 vCPUs, summing to 60 s.", "Its runs, timed or not, include those on the perfect crystal, and the semilocal search for the defect's structures."]}}